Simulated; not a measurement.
{"material": "amorphous SiO₂/largely crystalline HfO₂ with an oxide layer of 75% Lu and 25% Gd", "family": "dipole layers between amorphous silica and largely crystalline hafnia", "design": {"dopant": "Lu", "codopant": "Gd", "share": 25}, "added_cations_1e14_per_cm2": {"Gd": 1.81, "Lu": 5.44}, "method": "Learned potentials made this structure. NEP89 quenched the two films, and PET-MAD relaxed them, and then, with every mass set to 25 u, melted the middle of the stack at 5000 K, held it at 3200 K for 4.5 ps, cooled it to 1400 K in 9 ps and then to 100 K, and relaxed it. r²SCAN in VASP at 420 eV (PAW, Γ point, dipole correction) then relaxed it for up to 12 steps, towards 0.12 eV/Å. Atoms tagged 0 stayed where the potentials put them, and those tagged 2 moved as one body. A threshold shift is the vacuum step of a blank, which is the same stack with a layer of HfO₂, less this stack's. The learned potential is poor for open 4f shells, so it melted Y in place of Gd, and only the DFT relaxation tells the two apart. There Gd is trivalent, with its 4f electrons held in the core, so their levels are left out of the gap. Our DFT code has no PAW file of Eu, Gd or Yb with 4f in the core, so VASP calculated these cells. The undoped ones are our DFT code's.", "check_against_measurements": "This method missed its check: for six elements, differences between mean shifts were 0.32 V off, where 0.25 was allowed and predicting no change gives 0.44. That supports a large change's direction, and not its size. The other quantities are unchecked. Measured with Gd alone, in other stacks: about −0.35 V from a cap of unknown dose, though +0.11 V without the gate's silicon overlayer (Caraveo-Frescas et al., Applied Physics Letters, 2012). No measured shift was compared for Lu.", "limits": "There is no silicon channel, gate metal or fixed charge, and the layer was put at the interface by hand. The potentials have no explicit long-range electrostatics. PET-MAD's energies favour large dipoles more than r²SCAN's do, so it probably exaggerates differences between layers. The slab's free faces can set its gap. The melt's height is fixed by an assumed volume for each oxide, which the added thickness mostly repeats.", "note": "This is one small glass. Its step scatters from glass to glass by 0.6 to 1.2 V, depending on the layer, so only the mean of many is a prediction. A state's shares are of its weight inside VASP's PAW spheres, and another division would give other shares.", "zero_of_the_shifts": "The blank only adds HfO₂ to HfO₂, which should shift nothing, yet its vacuum step lies 0.26 ± 0.05 V from that of the stack with no layer, for an unknown cause. So the zero of these shifts is unsure by about that much, and those from the blank were mostly more negative than the measured ones.", "threshold_shift_of_all_cells_V": {"mean": -0.373, "standard_error": 0.072, "cells": 128, "mean_from_the_stack_with_no_layer": -0.108}, "r2SCAN": {"vacuum_step_hafnia_less_silica_eV": -1.928, "slab_gap_eV": 3.821, "highest_filled_state_shares": {"Si": 0.0, "O": 0.94, "Hf": 0.01, "Lu": 0.05, "Gd": 0.0}, "lowest_empty_state_shares": {"Si": 0.0, "O": 0.14, "Hf": 0.86, "Lu": 0.0, "Gd": 0.0}, "threshold_shift_V": -0.047, "largest_force_left_eV_per_angstrom": 0.291, "dopants": {"Gd": {"effective_coordination_number": 4.37, "oxygen_bond_angstrom": 2.229, "share_of_its_oxygens_on_Si": 0.9, "share_of_its_oxygens_on_Hf": 0.2}, "Lu": {"effective_coordination_number": 5.25, "oxygen_bond_angstrom": 2.192, "share_of_its_oxygens_on_Si": 0.59, "share_of_its_oxygens_on_Hf": 0.48}}, "Si_O_Si_bridges": 39, "oxygens_on_one_Si": 18, "O_O_bonds": 0}, "structure_from_the_learned_potentials": {"cell_angstrom": [10.5, 10.5, 29.0], "elements": "Si Si O O O Si O Si Si O O Si O O Si O O O O O O Si O O Si Si Si Si O O O Si O O O O Si O Si O O O O O Si O O O Si O O Si O Si O O Si O O O Si O Si O O O O O Si O Si O O O O Hf O Hf O Hf O O Hf O Hf Hf O O Hf O O O Hf O Hf O Hf O O O Hf O Hf O Hf Hf O Hf O O O O O O O O O O O O Hf O O O O Hf Hf O O Hf O O O Hf Hf Hf O Hf O O Hf O O O Lu Lu Lu O O O Lu O O Gd O O Lu Gd Lu O O O O O", "tags": "01101100010001111011011010111101100111011111110010010011101000001100010021211111222212222112121221111122111221211121212122121212122221222111221111111111111111111111", "positions_angstrom": [[5.265, 9.789, 6.232], [7.558, 5.747, 9.316], [7.784, 3.77, 14.425], [4.364, 3.748, 6.637], [8.602, 5.101, 10.409], [8.657, 4.961, 14.944], [2.082, 4.79, 7.288], [4.171, 7.804, 8.246], [0.012, 1.104, 6.959], [1.501, 1.17, 12.219], [4.382, 6.175, 7.965], [0.307, 8.926, 5.968], [2.952, 1.602, 7.442], [9.783, 1.677, 13.455], [9.799, 8.905, 11.116], [5.947, 2.515, 12.814], [4.983, 3.75, 10.627], [5.263, 8.869, 7.61], [10.294, 3.051, 11.205], [8.8, 10.013, 11.594], [6.665, 4.502, 8.758], [4.358, 8.779, 11.248], [1.795, 2.93, 9.18], [0.81, 10.486, 6.071], [2.965, 1.776, 16.122], [8.231, 9.89, 6.205], [9.19, 0.396, 14.323], [6.228, 6.719, 11.894], [4.739, 7.412, 12.034], [0.779, 9.501, 10.837], [0.596, 0.721, 8.457], [5.234, 3.846, 12.196], [1.044, 3.419, 13.666], [3.448, 6.298, 5.596], [4.139, 8.991, 5.306], [3.935, 4.023, 13.136], [1.982, 10.446, 11.256], [7.268, 2.322, 10.325], [2.056, 1.378, 8.775], [3.009, 9.469, 12.111], [9.354, 8.125, 9.785], [4.223, 1.725, 15.182], [6.638, 6.709, 10.282], [5.662, 8.601, 16.23], [10.082, 4.478, 10.398], [0.48, 5.471, 11.353], [1.498, 8.148, 5.177], [10.365, 4.466, 8.764], [0.455, 2.403, 12.538], [6.758, 9.815, 5.546], [2.825, 8.132, 7.387], [6.168, 3.214, 9.62], [8.307, 6.558, 8.057], [2.994, 7.885, 5.78], [3.895, 8.234, 9.775], [2.742, 0.541, 9.964], [0.277, 6.314, 12.72], [8.932, 0.849, 6.596], [10.046, 7.739, 12.307], [9.318, 9.075, 5.278], [3.603, 5.219, 6.857], [0.397, 2.699, 6.849], [4.455, 2.186, 7.244], [5.073, 0.924, 6.407], [1.617, 6.565, 13.562], [6.14, 5.193, 12.45], [5.297, 2.321, 8.643], [10.45, 8.149, 7.386], [1.056, 3.74, 7.957], [5.452, 9.914, 11.228], [9.045, 8.014, 8.216], [8.076, 9.159, 7.638], [2.083, 5.789, 23.764], [5.583, 7.219, 20.099], [9.079, 5.789, 23.76], [5.512, 8.578, 18.56], [7.163, 7.356, 18.051], [5.994, 6.655, 16.373], [1.994, 9.904, 20.131], [7.179, 0.73, 19.773], [9.072, 2.979, 23.82], [2.078, 0.538, 23.77], [0.33, 1.83, 23.398], [0.334, 0.577, 21.814], [9.162, 3.784, 18.229], [9.086, 9.668, 22.3], [9.084, 0.54, 23.771], [0.329, 3.303, 22.011], [3.831, 7.078, 23.396], [7.288, 4.798, 17.99], [3.945, 4.198, 18.316], [5.58, 8.228, 23.823], [7.347, 6.122, 19.717], [5.576, 0.538, 23.756], [1.912, 8.581, 17.967], [7.339, 0.571, 21.814], [2.082, 4.416, 22.292], [9.06, 7.236, 19.878], [2.165, 4.691, 20.169], [5.372, 1.832, 19.597], [5.846, 3.329, 18.358], [5.504, 9.917, 20.202], [9.076, 4.414, 22.294], [7.317, 5.825, 21.814], [0.397, 6.22, 19.649], [3.685, 0.614, 19.631], [9.084, 4.688, 20.051], [5.574, 4.418, 22.296], [2.083, 2.981, 23.82], [2.297, 7.14, 19.458], [2.081, 8.231, 23.822], [2.165, 3.297, 16.235], [3.774, 9.579, 18.275], [7.059, 10.029, 18.186], [7.335, 8.549, 22.011], [2.079, 1.953, 19.958], [5.576, 5.786, 23.774], [9.067, 10.294, 20.034], [3.819, 0.569, 21.808], [0.11, 2.254, 18.203], [5.582, 9.66, 22.293], [5.574, 2.979, 23.82], [5.716, 4.643, 20.135], [3.832, 8.545, 22.003], [6.273, 2.273, 16.731], [3.826, 1.829, 23.39], [2.052, 3.39, 18.534], [3.828, 3.293, 21.995], [0.507, 4.748, 18.285], [7.33, 7.078, 23.398], [0.334, 8.549, 22.001], [0.335, 5.826, 21.809], [7.324, 3.299, 22.001], [0.425, 0.679, 19.628], [0.334, 7.082, 23.392], [2.083, 9.667, 22.294], [3.835, 5.822, 21.812], [3.963, 5.872, 19.639], [3.175, 1.605, 17.744], [7.804, 6.264, 15.449], [7.326, 1.832, 23.392], [9.086, 8.228, 23.823], [1.761, 0.852, 15.487], [0.249, 7.388, 17.976], [5.768, 3.252, 14.869], [8.618, 7.997, 14.186], [9.046, 8.686, 18.094], [7.655, 10.49, 13.956], [9.633, 5.785, 13.835], [2.221, 8.38, 16.054], [6.917, 10.466, 16.075], [10.26, 9.668, 14.172], [9.073, 1.072, 15.801], [7.005, 0.754, 11.766], [9.564, 4.281, 16.166], [7.184, 7.575, 12.826], [0.163, 2.492, 15.539], [2.74, 4.913, 14.527], [1.852, 9.464, 14.425], [8.423, 8.944, 16.081], [7.868, 2.4, 18.983], [4.889, 5.19, 15.509], [4.55, 6.807, 17.861], [0.436, 9.972, 18.05]]}, "structure_after_r2SCAN": {"cell_angstrom": [10.5, 10.5, 29.0], "elements": "Si Si O O O Si O Si Si O O Si O O Si O O O O O O Si O O Si Si Si Si O O O Si O O O O Si O Si O O O O O Si O O O Si O O Si O Si O O Si O O O Si O Si O O O O O Si O Si O O O O Hf O Hf O Hf O O Hf O Hf Hf O O Hf O O O Hf O Hf O Hf O O O Hf O Hf O Hf Hf O Hf O O O O O O O O O O O O Hf O O O O Hf Hf O O Hf O O O Hf Hf Hf O Hf O O Hf O O O Lu Lu Lu O O O Lu O O Gd O O Lu Gd Lu O O O O O", "tags": "01101100010001111011011010111101100111011111110010010011101000001100010021211111222212222112121221111122111221211121212122121212122221222111221111111111111111111111", "positions_angstrom": [[5.265, 9.789, 6.232], [7.561, 5.748, 9.309], [7.848, 3.865, 14.355], [4.364, 3.748, 6.637], [8.609, 5.124, 10.413], [8.757, 5.031, 14.862], [2.082, 4.79, 7.288], [4.171, 7.804, 8.246], [0.012, 1.104, 6.959], [1.559, 1.198, 12.169], [4.382, 6.175, 7.965], [0.307, 8.926, 5.968], [2.952, 1.602, 7.442], [9.877, 1.721, 13.43], [9.873, 8.942, 11.072], [6.02, 2.543, 12.802], [4.999, 3.727, 10.621], [5.263, 8.869, 7.61], [10.339, 3.102, 11.199], [8.909, 10.083, 11.548], [6.665, 4.502, 8.758], [4.4, 8.778, 11.237], [1.797, 2.929, 9.181], [0.81, 10.486, 6.071], [3.073, 1.841, 16.029], [8.231, 9.89, 6.205], [9.296, 0.434, 14.286], [6.288, 6.74, 11.874], [4.807, 7.448, 12.076], [0.866, 9.493, 10.785], [0.596, 0.721, 8.457], [5.292, 3.861, 12.176], [1.135, 3.458, 13.626], [3.448, 6.298, 5.596], [4.139, 8.991, 5.306], [4.019, 4.055, 13.147], [2.043, 10.459, 11.228], [7.32, 2.344, 10.281], [2.056, 1.378, 8.775], [3.071, 9.496, 12.104], [9.379, 8.137, 9.779], [4.36, 1.751, 15.129], [6.647, 6.735, 10.256], [5.792, 8.674, 16.134], [10.097, 4.518, 10.388], [0.531, 5.532, 11.283], [1.498, 8.148, 5.177], [10.365, 4.466, 8.764], [0.534, 2.447, 12.505], [6.758, 9.815, 5.546], [2.825, 8.132, 7.387], [6.182, 3.209, 9.604], [8.307, 6.558, 8.057], [2.994, 7.885, 5.78], [3.897, 8.201, 9.79], [2.795, 0.551, 9.937], [0.364, 6.377, 12.649], [8.932, 0.849, 6.596], [10.108, 7.796, 12.272], [9.318, 9.075, 5.278], [3.603, 5.219, 6.857], [0.397, 2.699, 6.849], [4.455, 2.186, 7.244], [5.073, 0.924, 6.407], [1.71, 6.653, 13.47], [6.196, 5.207, 12.396], [5.297, 2.321, 8.643], [10.45, 8.149, 7.386], [1.056, 3.74, 7.957], [5.492, 9.913, 11.163], [9.045, 8.014, 8.216], [8.076, 9.159, 7.638], [2.172, 5.931, 23.618], [5.677, 7.332, 19.975], [9.168, 5.931, 23.614], [5.611, 8.679, 18.441], [7.278, 7.476, 17.956], [6.131, 6.72, 16.296], [2.086, 10.018, 19.996], [7.268, 0.842, 19.631], [9.161, 3.121, 23.674], [2.166, 0.68, 23.624], [0.419, 1.972, 23.252], [0.422, 0.719, 21.668], [9.248, 3.89, 18.125], [9.174, 9.81, 22.154], [9.172, 0.682, 23.625], [0.418, 3.445, 21.865], [3.92, 7.22, 23.25], [7.38, 4.922, 17.875], [4.029, 4.284, 18.219], [5.669, 8.37, 23.677], [7.446, 6.24, 19.595], [5.665, 0.68, 23.61], [2.006, 8.701, 17.864], [7.427, 0.713, 21.667], [2.17, 4.558, 22.146], [9.169, 7.335, 19.739], [2.249, 4.812, 20.039], [5.465, 1.928, 19.461], [5.941, 3.446, 18.262], [5.612, 10.03, 20.069], [9.165, 4.556, 22.148], [7.406, 5.967, 21.668], [0.504, 6.328, 19.508], [3.779, 0.721, 19.5], [9.174, 4.801, 19.934], [5.662, 4.56, 22.15], [2.172, 3.123, 23.674], [2.406, 7.244, 19.317], [2.17, 8.373, 23.676], [2.267, 3.352, 16.158], [3.878, 9.662, 18.172], [7.158, 10.129, 18.062], [7.424, 8.691, 21.865], [2.168, 2.058, 19.836], [5.665, 5.928, 23.628], [9.158, 10.402, 19.9], [3.908, 0.711, 21.662], [0.191, 2.364, 18.091], [5.67, 9.802, 22.147], [5.662, 3.121, 23.674], [5.812, 4.763, 20.009], [3.921, 8.687, 21.857], [6.384, 2.39, 16.663], [3.914, 1.971, 23.244], [2.137, 3.488, 18.423], [3.917, 3.435, 21.849], [0.597, 4.85, 18.165], [7.419, 7.22, 23.252], [0.422, 8.691, 21.855], [0.424, 5.968, 21.663], [7.412, 3.441, 21.855], [0.516, 0.79, 19.491], [0.422, 7.224, 23.246], [2.171, 9.809, 22.148], [3.924, 5.964, 21.666], [4.056, 5.977, 19.505], [3.257, 1.67, 17.654], [7.954, 6.356, 15.392], [7.415, 1.974, 23.246], [9.175, 8.37, 23.677], [1.87, 0.919, 15.386], [0.365, 7.506, 17.848], [5.86, 3.333, 14.817], [8.713, 8.059, 14.126], [9.156, 8.785, 17.992], [7.769, 10.504, 13.903], [9.75, 5.827, 13.769], [2.356, 8.506, 15.958], [7.008, 10.516, 15.977], [10.374, 9.718, 14.122], [9.171, 1.142, 15.746], [7.047, 0.758, 11.726], [9.664, 4.326, 16.07], [7.288, 7.573, 12.787], [0.264, 2.536, 15.489], [2.828, 5.041, 14.5], [1.948, 9.552, 14.315], [8.533, 9.044, 15.996], [7.951, 2.532, 18.898], [5.041, 5.254, 15.462], [4.677, 6.886, 17.752], [0.534, 10.081, 17.932]]}, "run_times": ["melt and quench of 2 cells with the learned potential PET-MAD, 64 runs (164 atoms): 4,223 to 5,994 s each on 4 vCPUs (AMD EPYC).", "r²SCAN relaxation in VASP, 128 runs (164 atoms): 2,207 to 19,687 s each on 16 vCPUs (AMD EPYC, Intel Xeon).", "HSE06 single point in VASP, 4 runs (164 atoms): 1,446 to 2,193 s each on 16 vCPUs (AMD EPYC)."]}